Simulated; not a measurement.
{"formula": "La5Ti4O15", "space_group": "P2_1/c", "property": "relaxed structure and formation energy", "method": {"name": "r²SCAN+U (U = 1.4 eV on Ti)", "program": "dft", "known_error": "On oxides and halides with a U in our tests, it missed measured formation enthalpies by 0.03 eV per atom and volumes by 1% on average. Its competing phases and elements may have used any of our builds. Put on one zero, their energies agreed within 0.13 meV per atom in nine of ten, but about one magnetic run in fifty ended in another state."}, "notes": ["The hull is built from a list of measured and predicted phases of these elements, in the same method. Most of those were relaxed by a learned potential and then loosely by DFT, which in a few left the potential's cell as it was.", "The energies of the metals with a U, and of O₂, F₂ and Cl₂, each have a shift that is fitted to measured formation enthalpies.", "A label such as La1 counts that element's sites, in the structure's order.", "The formation energy is relative to double hcp La, Ti's fitted energy and O₂'s fitted energy.", "A real form can lie above another if it is made at high pressure or temperature. DFT can also misrank two forms, as r²SCAN puts rutile above anatase, and hcp Co above bcc.", "In our tests on six oxides and oxyhalides of Ti or V with one d electron, the gap in r²SCAN with a U was 0.1 to 0.7 eV too narrow in three, but about 0.8 too wide in the three whose measured gaps are only 0.1 to 0.2 eV.", "r²SCAN+U can choose the wrong magnetic order, or give one to a crystal that really has none.", "A U can give moments to a compound with one d electron that really has none, as it does the metal SrVO₃, and VO₂, whose ions really pair."], "caution": "Some of these results are doubtful; see the notes after them.", "values": {"formation_energy_eV_per_atom": -3.619, "energy_above_hull_meV_per_atom": 43, "band_gap_eV": 0.24, "gap_is_direct": false, "least_direct_gap_eV": 0.25, "density_g_per_cm3": 6.32, "volume_Å3_per_atom": 12.33, "magnetic_order": "ferromagnetic", "kind_of_order_is_decided_in_this_method": false, "net_moment_μB_per_formula_unit": 1.0, "dimensions_of_bonding": 3, "is_polar": false, "nearest_neighbours_Å": {"Ti–O": 1.86, "La–O": 2.47}, "neighbours": {"La1": "11 O at 2.50 to 3.09 Å [1 more O at 3.27 Å]", "La2, La3 and La5": "12 O at 2.48 to 3.12 Å [distorted LaO₁₂ cuboctahedron]", "La4": "12 O at 2.47 to 3.34 Å [distorted LaO₁₂ anticuboctahedron]", "Ti1, Ti2, Ti3 and Ti4": "6 O at 1.86 to 2.09 Å [TiO₆ octahedron, uneven bonds, angles 81 to 104°]", "O1, O2, O3, O4, O6, O10, O11 and O14": "2 Ti at 1.93 to 2.09 Å (166 to 180° apart) and 4 La at 2.55 to 3.02 Å", "O5 and O17": "1 Ti at 1.89 to 1.90 Å and 4 La (3 at 2.49 to 2.55 and 1 at 3.03 to 3.10 Å)", "O7 and O16": "2 Ti at 2.00 to 2.05 Å (158 to 162° apart) and 4 La (2 at 2.51 to 2.58 and 2 at 3.00 to 3.28 Å)", "O8 and O9": "1 Ti at 1.87 to 1.88 Å and 4 La at 2.48 to 2.79 Å", "O12 and O15": "1 Ti at 1.86 to 1.88 Å and 3 La at 2.47 to 2.54 Å", "O13": "2 Ti at 1.99 and 2.02 Å (162° apart) and 3 La (1 at 2.55, 1 at 2.70 and 1 at 2.88 Å)"}, "shortest_distances_of_other_pairs_Å": {"La–Ti": 3.33, "La–La": 3.55, "Ti–Ti": 3.9}, "lowest_mixture_of_other_formulas": [{"formula": "La2Ti2O7", "space_group": "P2_1", "share_of_atoms": 0.458, "formation_energy_eV_per_atom": -3.661, "structure_is_from": "the Materials Project"}, {"formula": "La2TiO5", "space_group": "Pnma", "share_of_atoms": 0.333, "formation_energy_eV_per_atom": -3.719, "structure_is_from": "the Materials Project"}, {"formula": "LaTiO3", "space_group": "Pnma", "share_of_atoms": 0.208, "formation_energy_eV_per_atom": -3.576, "structure_is_from": "the Materials Project"}], "energy_above_that_mixture_meV_per_atom": 43}, "measured": ["The calculation began from the structure of COD 4030520 (European Journal of Solid State and Inorganic Chemistry 30, 521, 1993).", "Measured on La5Ti4O15 (P-3c1): volume 12.33 Å³/atom (293 K, diffraction)."], "structure": {"cell": {"a": 9.61, "b": 5.522, "c": 22.304, "beta": 90.04}, "sites": [["La", "4e", 0.071, 0.2466, 0.2897], ["La", "4e", 0.0865, 0.2469, 0.6089], ["La", "4e", 0.2501, 0.7402, 0.4975], ["La", "4e", 0.4045, 0.2453, 0.7172], ["La", "4e", 0.4182, 0.2458, 0.3918], ["Ti", "4e", 0.0825, 0.249, 0.4485], ["Ti", "4e", 0.2504, 0.7457, 0.342], ["Ti", "4e", 0.2532, 0.7461, 0.6581], ["Ti", "4e", 0.4177, 0.2484, 0.051], ["O", "2a", 0, 0, 0], ["O", "2b", 0.5, 0, 0], ["O", "2c", 0, 0, 0.5], ["O", "2d", 0.5, 0, 0.5], ["O", "4e", 0.0774, 0.7073, 0.8025], ["O", "4e", 0.0855, 0.7188, 0.1024], ["O", "4e", 0.1429, 0.5432, 0.4032], ["O", "4e", 0.1571, 0.0066, 0.197], ["O", "4e", 0.1785, 0.0094, 0.6994], ["O", "4e", 0.1828, 0.032, 0.3958], ["O", "4e", 0.2508, 0.2492, 0.4994], ["O", "4e", 0.3005, 0.0503, 0.8063], ["O", "4e", 0.3171, 0.5173, 0.5933], ["O", "4e", 0.3522, 0.0102, 0.6069], ["O", "4e", 0.369, 0.5329, 0.805], ["O", "4e", 0.4036, 0.7052, 0.4035], ["O", "4e", 0.4259, 0.6922, 0.696]], "relaxed_in": "r²SCAN+U (U = 1.4 eV on Ti)", "before_relaxation": {"source": "a measured one from the Crystallography Open Database", "space_group": "P-3c1", "cell": {"a": 5.575, "c": 21.994}, "sites": [["La", "2b", 0, 0, 0], ["La", "4d", "1/3", "2/3", 0.1077], ["La", "4d", "1/3", "2/3", 0.2872], ["Ti", "4c", 0, 0, 0.1596], ["Ti", "4d", "1/3", "2/3", 0.4477], ["O", "6e", 0.5, 0, 0], ["O", "12g", 0.076, 0.327, 0.1994], ["O", "12g", 0.164, 0.331, 0.9052]]}}, "notes_on_the_results": {"notes": ["DFT reaches this structure both by itself and after a learned potential has taken the relaxation's first steps. No distortion of lower symmetry was looked for, except any that an order of spins or orbitals brings, so the crystal may be unstable against one.", "Opposed spins lay about as low or lower in the rougher runs, and that order may not have been relaxed in the structure by which parallel spins then gained, so the kind of order isn't decided.", "The crystal's relaxation began in space group P-3c1 with 48 atoms in the primitive cell, and didn't keep that symmetry.", "Through its 11 to 12 O, each La shares faces with 6 to 7 La and 3 to 8 Ti, an edge with 0 to 1 Ti, and corners with 8 to 12 La and 0 to 3 Ti. Through their 6 O, Ti1 and Ti4 each share faces with 8 La, and corners with 6 Ti (Ti–O–Ti 158 to 180°). Through its 6 O, Ti2 shares faces with 6 La, an edge with 1 La, and corners with 3 La and 3 Ti (Ti–O–Ti 158 to 166°). Through its 6 O, Ti3 shares faces with 7 La, and corners with 3 La and 3 Ti (Ti–O–Ti 162 to 171°).", "Another structure of this formula, one built by analogy with a form of BaLa₄Ti₄O₁₅, in space group P2_1/c too but with its atoms arranged differently, lies 37 meV per atom below the crystal. That structure has a formation energy of −3.657 eV per atom and 12.4 Å³ per atom, and is listed with 48 atoms in its primitive cell. On its own mesh of k-points, that structure's gap is 0.5 eV in r²SCAN+U (a full calculation may find another magnetic order, and a gap that differs by about 1 eV).", "Occupations of the d shells' natural orbitals, out of 1 for each spin, with U = 1.4 eV on Ti: Ti2, majority 0.29 × 2, 0.20, 0.18, 0.17 and minority 0.29 × 2, 0.17 × 2, 0.16; Ti3, majority 0.30, 0.29, 0.20, 0.19, 0.17 and minority 0.29 × 2, 0.18, 0.17, 0.16; Ti1, majority 0.49, 0.28, 0.26, 0.19, 0.15 and minority 0.26, 0.25, 0.14 × 2, 0.12; Ti4, majority 0.49, 0.28, 0.25, 0.21, 0.15 and minority 0.26, 0.25, 0.14 × 2, 0.12.", "The electrons with a U may settle in several states, and this is the lowest that a search found in this cell.", "The band gap is indirect, from the zone-boundary point k = (0, 0.5, 0.5) to the zone-boundary point k = (0.5, 0, 0). Both edges of the gap belong to the majority spin. The least direct gap within one spin lies at the zone-boundary point k = (0, 0.5, 0.5). Here k is in the reciprocal axes of the conventional cell."]}, "run_times": {"relaxation_and_ground_state": ["The learned potential PET-MAD, first guess at the structure, which DFT may not use (48 atoms): 15 s on 4 vCPUs (Intel Xeon).", "r²SCAN+U single point, 28 runs: from 9 s (48 atoms, 36 k-points, light settings) to 7.4 min (96 atoms, 18 k-points, spin-polarised, light settings) on 16 vCPUs, summing to 38 min.", "r²SCAN+U single point, 2 runs (96 atoms, 150 k-points, spin-polarised): 5.6 to 8.3 min each on 32 vCPUs.", "r²SCAN+U search for the lowest filling of the orbitals (48 atoms, 9 k-points, spin-polarised, light settings): 7.8 min on 4 vCPUs (Intel Xeon).", "r²SCAN+U search for the lowest filling of the orbitals, 3 runs (spin-polarised, light settings): from 1.8 min (48 atoms, 9 k-points) to 9.6 min (96 atoms, 4 k-points) on 16 vCPUs (AMD EPYC), summing to 16 min.", "r²SCAN+U relaxation, 7 runs (spin-polarised): from 47 s (48 atoms, 36 k-points, 8 steps) to 17 min (96 atoms, 36 k-points, 15 steps) on 16 vCPUs, summing to 58 min.", "r²SCAN+U relaxation (96 atoms, 150 k-points, spin-polarised, 2 steps): 28 min on 32 vCPUs (AMD EPYC).", "r²SCAN+U single point with band energies, 2 runs (96 atoms, 150 k-points, spin-polarised): 7.5 min (bands at 39 k-points) and 8.2 min (bands at 46 k-points) on 16 vCPUs (AMD EPYC).", "Together these used 57 vCPU-hours."]}}